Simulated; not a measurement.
{"formula": "CdAlAsSe", "space_group": "R3m", "property": "infrared spectrum", "method": {"name": "r²SCAN+rVV10, from the harmonic vibrations at Γ and the Born charges, with the response to a field in r²SCAN", "program": "dft", "known_error": "In our tests of r²SCAN on 200 measured infrared and Raman lines of 41 crystals, half of the frequencies were within 1.6% and nine in ten within 7%, soft ones worst, but no intensity was compared with a measurement."}, "notes": ["By symmetry, the optical modes are 3A1 + 3E, seen in both Raman and infrared spectra.", "The lines are at their harmonic, transverse frequencies. Stability away from Γ wasn't calculated. Intensities are areas, averaged over directions and for a mole of the formula as it's written. A relative one has the largest as 100. Brackets give the direction of the field that is absorbed. Only the main shares of the kinetic energy are given. A line with no motion named may still stretch bonds.", "The remaining notes are on the crystal's structure and ground state.", "The gap in r²SCAN+rVV10 is typically 20 to 30% too narrow, by our tests."], "values": {"infrared_active_lines": 6, "strongest_line_cm-1": 345, "its_intensity_km_per_mol": 542, "total_intensity_km_per_mol": 1097, "highest_polar_longitudinal_frequency_cm-1": 377, "lines": [{"frequency_cm-1": 50, "symmetry": "E (⊥ c)", "relative_intensity": 0, "raman_active": true, "kinetic_energy": "As 48%, Cd 27%, Al 17%"}, {"frequency_cm-1": 169, "symmetry": "E (⊥ c)", "relative_intensity": 28, "raman_active": true, "kinetic_energy": "Se 64%, Cd 35%"}, {"frequency_cm-1": 171, "symmetry": "A1 (∥ c)", "relative_intensity": 14, "raman_active": true, "kinetic_energy": "Se 49%, Cd 46%"}, {"frequency_cm-1": 212, "symmetry": "A1 (∥ c)", "relative_intensity": 3, "raman_active": true, "kinetic_energy": "As 72%, Cd 16%"}, {"frequency_cm-1": 345, "symmetry": "E (⊥ c)", "relative_intensity": 100, "raman_active": true, "kinetic_energy": "Al 74%, As 26%", "motion": "stretches Al–As"}, {"frequency_cm-1": 347, "symmetry": "A1 (∥ c)", "relative_intensity": 57, "raman_active": true, "kinetic_energy": "Al 86%", "motion": "stretches Al–Se"}]}, "structure": {"cell": {"a": 4.104, "c": 20.662}, "sites": [["Cd", "3a", 0, 0, 0], ["Al", "3a", 0, 0, 0.4935], ["As", "3a", 0, 0, 0.1254], ["Se", "3a", 0, 0, 0.6106]], "relaxed_in": "r²SCAN+rVV10", "starting_structure": "a calculated one, made by putting other elements into a structure from the Materials Project or the Crystallography Open Database and relaxing it with the learned potential PET-OMat"}, "ground_state": {"method": "r²SCAN+rVV10", "program": "dft", "energy_above_hull_meV_per_atom": 11, "magnetic_order": "none"}, "notes_on_the_results": {"notes": ["The Born charges, as means over directions and each element's atoms, are 2.09 for Cd, 2.34 for Al, −2.09 for As and −2.34 for Se."]}, "run_times": {"this_property": ["r²SCAN+rVV10 finite-difference Γ-point phonons with their ground state (4 atoms, 196 k-points): 49 s on 16 vCPUs (AMD EPYC).", "r²SCAN DFPT permittivity and Born charges with their ground state (4 atoms, 196 k-points, 1,536-point k-mesh for the field's response in a reduced basis): 2.9 min on 16 vCPUs (AMD EPYC).", "Together these used 59 vCPU-minutes."]}}